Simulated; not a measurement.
{"what": "Modifying a surface, as before an etch: added F, on bare Ir(100)", "coverage": "24 F atoms in the cell, which is 20.4 per nm², or 3/2 for each (1×1) cell of the unreconstructed face", "series": "The coverage changes, through 1, 4, 8, 12, 16, 24 and 32 in the cell.", "method": "Plane-wave PAW DFT in our DFT code, with a smooth cutoff centred on 570 eV, a Γ-centred 3×3 mesh, a dipole correction, and Gaussian smearing of 0.2 eV, extrapolated to zero. Slabs and gases were relaxed in r²SCAN+rVV10. RPBE and rev-vdW-DF2 are single points on the r²SCAN+rVV10 structures and lattice, and of those only rev-vdW-DF2 has dispersion. The cell keeps the untreated lattice, so a modified layer can be strained. Energies have no zero-point, thermal or spin–orbit terms, and none is a barrier. Each slab's energy had a search for lower electronic states, spin-polarised ones included. Each gas is the lowest of a few shapes, in each functional's own lowest spin, which needn't be the measured ground state.", "starting_surface": "Ir₈₀, over 117.6 Å². The slab was cut from the bulk crystal, with 5 atomic layers. The lowest 2 are held at the bulk's places. It lacks any reconstruction that needs a larger cell or another number of atoms, which the real clean face can have.", "search": "Basin hopping with short anneals, on the learned potentials PET-MAD-XS and PET-MAD-S (1.6), which have no spin, tried 23,794 structures, with the added atoms on the surface, in its bonds and beneath it. From the lowest, 400 more were tried on another learned potential. The lowest structures on like materials and with other added elements were also tried here, first on a learned potential. The surface's own atoms could move, but none was added or lost. A structure didn't count if a molecule had come off, if two like added atoms had bonded, if one lay among the held atoms, or if it stood over 6 Å above the starting top. DFT calculated 20 of them and relaxed 17, with PET-MAD-S choosing the optimiser's steps. DFT ranked them without spin, apart from the few that had a search for lower states, and then tried 17 of the others again with spin. The lowest in this cell needn't be the real surface's form, nor one that it can reach.", "known_errors": "This kind's check against measurements passed for structures, and missed for energies and levels. In r²SCAN+rVV10, 25 bond lengths of adatoms on metals, Si and Ge were off by a mean 1.3% (0.03 Å), and the commonest site was right in all 30 layers, though for I on Ni(100) the lowest structure was a rebuilt one, and not the measured overlayer. It overbound H, O, Cl and I on metals by a mean 12% of the bond to the free atom (0.41 eV in 14 cases, against a mark of 8%), and by 28% in the four with a halogen. On those 14, rev-vdW-DF2 erred by 12% and RPBE by 5%. They take the lowest calculated coverage, which can be below the measured one. In r²SCAN+rVV10, eight changes of a work function, ionisation energy or electron affinity were off by a mean 38% (0.51 eV, against a mark of 25%), and 11 of 12 measured signs were right. The largest error was 87% (2.6 eV), for O on diamond, where the search found a rebuilt layer that the real surface needn't have. Against nine measured enthalpies of reactions among main-group gases, the bare electronic energies were off by a mean 2% (0.16 eV) in r²SCAN+rVV10, 8% in RPBE, 5% in rev-vdW-DF2 and 2% in HSE06. Against four of tungsten's fluorides, which also lack spin–orbit coupling, r²SCAN+rVV10 overbound by a mean 7% (0.9 eV). Removal energies haven't been checked against measurements, and aren't etch rates. They can jump by several eV between coverages, with how well the hole heals. Of about 1,600 whose remaining atoms another calculation also reached, a fifth were over 10% lower with the rest in its lowest known form. RPBE's removal energies can be far below the others'. In one test each on Si, TiN and HfO₂, relaxing the slabs in RPBE at its own volume raised them by 1, 5 and 19% (up to 0.65 eV), which closed under a fifth of that difference. A second search, twice as hard and from another seed, ended over 0.05 eV a cell above or below the first in 3 of 78 plain overlayers, and in 33 of 76 rebuilt layers. Those 33 differed by a median 3% of the mean reaction energy (0.04 eV), and four by over 10%. On the same structures and one k-point, VASP differed from our DFT code by a mean 0.7% in both 173 reaction energies (0.01 eV) and 100 removal energies (0.03 eV). Lower structures can still have been missed. A rebuilt layer's shift of levels depends on the structure that its search ended in, which all the methods share. In 76 such layers a second search moved it by a mean 22% (0.24 eV) in r²SCAN+rVV10, and by up to 2 eV, with a change of sign. It moved 78 plain overlayers' shifts by a mean 4%, and seven of those by 0.05 to 0.5 eV.", "lowest_structure_in_r²SCAN+rVV10": "Back bonds broken in the cell: 16. Added atoms that lie beneath a neighbour: 3. Atoms other than H, N, O, S and halogens that lie over 1.2 Å from the starting places that they best match: 2 Ir (up to 4.5 Å; 2 lifted by over 1.5 Å, and at most 3.8).", "reaction_energies_eV (negative is downhill)": [{"reaction": "1/2 F₂(g) → F(surface)", "mean_from_the_starting_surface": {"r²SCAN+rVV10": -2.44, "RPBE": -1.93, "rev-vdW-DF2": -2.2}, "methods_on_its_sign": "they agree", "mean_from_16_to_24_in_the_cell": {"r²SCAN+rVV10": -1.87, "RPBE": -1.43, "rev-vdW-DF2": -1.58}}, {"reaction": "F(g) → F(surface)", "mean_from_the_starting_surface": {"r²SCAN+rVV10": -3.3, "RPBE": -2.9, "rev-vdW-DF2": -3.38}, "methods_on_its_sign": "they agree"}, {"reaction": "HF(g) → F(surface) + 1/2 H₂(g)", "mean_from_the_starting_surface": {"r²SCAN+rVV10": 0.38, "RPBE": 0.77, "rev-vdW-DF2": 0.51}, "methods_on_its_sign": "they agree"}], "taking_off_an_atom": {"about": "The energy to take one atom of the surface into the gas, alone or with ligands from within 5 Å. PET-MAD-S ranked up to 12 unlike atoms that have enough within that reach, mostly with only their own and the nearest others, and DFT relaxed what the easiest of those left behind. That had no further search, so each value is an upper bound on its reaction's energy in this cell. A lone atom was taken from a modified site. Bonds and moves are net changes, since a like atom can drop into the hole. Only these products were tried.", "from_this_surface": [{"leaves_as": "IrF₄(g)", "its_unpaired_electrons_in_r²SCAN+rVV10": 3, "energy_eV": {"r²SCAN+rVV10": 1.19, "RPBE": -0.21, "rev-vdW-DF2": 0.83}, "methods_on_the_sign": "they disagree, though the two with dispersion agree", "bonds_cut": {"Ir–F": 2}, "its_ligands": "It had 4 of its 4 ligands already.", "atoms_tried": 10, "largest_move_of_the_rest_Å": 0.48}, {"leaves_as": "IrF₆(g)", "its_unpaired_electrons_in_r²SCAN+rVV10": 3, "energy_eV": {"r²SCAN+rVV10": 0.91, "RPBE": -0.35, "rev-vdW-DF2": 0.52}, "methods_on_the_sign": "they disagree, though the two with dispersion agree", "bonds_cut": {"Ir–F": 4}, "net_bonds_gained_by_the_rest": {"Ir–F": 2}, "its_ligands": "It had 6 of its 6 ligands, but by the net change it left 2 of those behind, and took 2 from other atoms.", "atoms_tried": 12, "largest_move_of_the_rest_Å": 1.64}], "from_the_starting_surface": [{"leaves_as": "Ir(g)", "its_unpaired_electrons_in_r²SCAN+rVV10": 3, "energy_eV": {"r²SCAN+rVV10": 8.32, "RPBE": 7.08, "rev-vdW-DF2": 8.44}, "methods_on_the_sign": "they agree", "bonds_cut": {"Ir–Ir": 8}, "atoms_tried": 1, "largest_move_of_the_rest_Å": 0.06}]}, "the_modified_layer": {"about": "All in r²SCAN+rVV10, as means over each group. For the surface's own atoms, two numbers are the values before and after the modification. Bonds are judged by distance. A back bond joins two of the starting surface's atoms, other than H and terminal groups, and counts as broken once it's 25% longer or another atom has gone into it. ICOHP (more negative for a stronger covalent bond, and not a bond energy) and the bond order ICOBI come from our DFT code's own, still provisional projection, and compare only between bonds of the same elements. Bader's charges are left out where their basins are in doubt. Löwdin's depend on the projection, and show only trends.", "added_atoms": [{"atoms": "11 F, bonded to 2 Ir", "height_over_those_Å": 1.43, "Bader_charge_e": -0.55, "Löwdin_charge_e": -0.45, "F–Ir": {"length_Å": 2.069, "range_Å": [2.01, 2.12], "ICOHP_eV": -2.34, "ICOBI": 0.26}}, {"atoms": "10 F, bonded to 1 Ir", "height_over_those_Å": 0.77, "Bader_charge_e": -0.5, "Löwdin_charge_e": -0.4, "F–Ir": {"length_Å": 1.865, "range_Å": [1.84, 1.91], "ICOHP_eV": -4.83, "ICOBI": 0.64}}, {"atoms": "2 F, bonded to 2 Ir, with at least one of those over 0.6 Å above it", "height_over_those_Å": -0.06, "Bader_charge_e": -0.62, "Löwdin_charge_e": -0.5, "F–Ir": {"length_Å": 2.053, "range_Å": [2.01, 2.09], "ICOHP_eV": -2.56, "ICOBI": 0.27}}, {"atoms": "1 F, bonded to 1 Ir, with at least one of those over 0.6 Å above it", "height_over_those_Å": -0.89, "Bader_charge_e": -0.52, "Löwdin_charge_e": -0.41, "F–Ir": {"length_Å": 1.852, "ICOHP_eV": -5.06, "ICOBI": 0.66}}], "lowest_and_highest_added_atom_over_the_starting_top_Å": [1.26, 5.49], "mean_distance_to_the_nearest_like_added_atom_Å": {"F": 2.61}, "the_surface's_atoms": [{"atoms": "3 Ir, bonded to 1 F of the added atoms", "rise_Å": -0.03, "Bader_charge_e": [-0.06, 0.33], "change_of_Löwdin_charge_e": 0.31, "back_bonds_an_atom": {"before": 8.0, "kept": 7.3, "broken": 0.7}, "kept_back_bonds": {"to": "Ir", "length_Å": [2.669, 2.65], "ICOHP_eV": [-1.61, -1.66], "ICOBI": [0.295, 0.316]}}, {"atoms": "11 Ir, bonded to 2 F of the added atoms", "rise_Å": 0.01, "Bader_charge_e": [-0.06, 0.56], "change_of_Löwdin_charge_e": 0.51, "back_bonds_an_atom": {"before": 8.0, "kept": 7.5, "broken": 0.5}, "kept_back_bonds": {"to": "Ir", "length_Å": [2.67, 2.688], "ICOHP_eV": [-1.61, -1.5], "ICOBI": [0.295, 0.283]}}, {"atoms": "2 lifted Ir, bonded to 6 F of the added atoms", "rise_Å": 3.7, "Bader_charge_e": [-0.06, 2.46], "change_of_Löwdin_charge_e": 2.02, "size_of_the_Hirshfeld_moment_μB": [0, 1.19], "back_bonds_an_atom": {"before": 8.0, "kept": 0.0, "broken": 8.0}}], "broken_back_bonds_in_the_cell": 16, "the_cell's_net_and_summed_absolute_moments_μB": {"after": [3.82, 3.8]}}, "levels_eV": {"work_function_before_and_after": {"r²SCAN+rVV10": [5.73, 7.9], "RPBE": [5.4, 7.53], "rev-vdW-DF2": [5.8, 7.89]}, "its_change": {"r²SCAN+rVV10": 2.16, "RPBE": 2.13, "rev-vdW-DF2": 2.09}}, "other_structures": {"others_that_r²SCAN+rVV10_relaxed_to_within_0.01_to_0.2_eV_a_cell": 1, "some_with_other_sites_or_bonds (which needn't be the next lowest)": [{"r²SCAN+rVV10_energy_above_this_one_eV_a_cell": 0.47, "added_atoms": "16 F bonded to 1 Ir; 6 F bonded to 2 Ir; 2 F bonded to 2 Ir, with at least one of those over 0.6 Å above it. Broken bonds of the surface's own: 16. New ones: 1."}, {"r²SCAN+rVV10_energy_above_this_one_eV_a_cell": 0.86, "added_atoms": "14 F bonded to 2 Ir; 8 F bonded to 1 Ir; 2 F bonded to 2 Ir, with at least one of those over 0.6 Å above it. Broken bonds of the surface's own: 16. New ones: 1."}, {"r²SCAN+rVV10_energy_above_this_one_eV_a_cell": 7.97, "added_atoms": "16 F bonded to 2 Ir; 8 F bonded to 1 Ir. Broken bonds of the surface's own: 0."}]}, "structure": {"about": "Relaxed in r²SCAN+rVV10, in Cartesian Å, and without its 32 deepest atoms.", "cell": [[10.844, 0.0, 0.0], [0.0, 10.844, 0.0], [0.0, 0.0, 27.0]], "added": ["F 0.15 4.51 15.08", "F 2.92 1.21 15.01", "F 2.61 4.73 14.16", "F 1.19 2.50 13.52", "F 0.69 6.33 13.32", "F 1.48 10.75 13.20", "F 3.87 2.69 12.99", "F 4.13 0.03 12.95", "F 10.21 4.14 12.52", "F 1.77 4.36 11.58", "F 8.18 1.34 11.22", "F 8.16 6.75 11.18", "F 8.17 9.44 11.17", "F 5.42 6.79 11.17", "F 2.66 9.38 11.16", "F 0.02 9.65 11.16", "F 2.57 1.34 11.15", "F 5.42 9.50 11.12", "F 5.31 4.08 11.10", "F 8.20 4.07 11.09", "F 5.43 1.39 11.08", "F 2.70 6.78 10.93", "F 0.11 1.49 10.86", "F 0.11 6.86 10.84"], "others": ["Ir 0.96 4.50 13.41", "Ir 2.74 1.24 13.17", "Ir 6.80 6.76 9.64", "Ir 6.87 1.37 9.63", "Ir 6.81 9.49 9.61", "Ir 4.00 9.50 9.60", "Ir 6.77 4.07 9.60", "Ir 9.54 9.49 9.59", "Ir 3.96 1.37 9.59", "Ir 1.34 9.46 9.59", "Ir 9.53 1.40 9.58", "Ir 4.02 6.75 9.58", "Ir 9.54 6.76 9.57", "Ir 9.59 4.08 9.56", "Ir 1.35 4.07 9.55", "Ir 3.97 4.05 9.54", "Ir 5.42 10.84 7.81", "Ir 2.68 0.01 7.79", "Ir 2.69 8.12 7.78", "Ir 5.42 8.13 7.78", "Ir 0.02 2.72 7.78", "Ir 0.02 0.02 7.78", "Ir 5.43 2.68 7.78", "Ir 0.01 5.43 7.78", "Ir 2.71 5.43 7.78", "Ir 2.69 2.71 7.78", "Ir 0.02 8.12 7.77", "Ir 8.15 8.14 7.77", "Ir 5.44 5.43 7.76", "Ir 8.15 0.00 7.75", "Ir 8.12 5.44 7.75", "Ir 8.13 2.71 7.74", "Ir 6.77 1.36 5.84", "Ir 4.05 1.35 5.84", "Ir 6.77 6.77 5.84", "Ir 1.36 6.79 5.84", "Ir 1.35 1.35 5.83", "Ir 1.35 9.49 5.83", "Ir 4.06 6.77 5.83", "Ir 4.07 9.49 5.83", "Ir 9.50 6.78 5.83", "Ir 9.50 1.36 5.82", "Ir 4.07 4.06 5.82", "Ir 6.77 9.49 5.82", "Ir 9.49 9.49 5.82", "Ir 1.35 4.07 5.82", "Ir 9.49 4.07 5.82", "Ir 6.77 4.06 5.81"]}, "run_times": ["r²SCAN+rVV10 relaxation of the starting surface in our DFT code, with other functionals' single points (80 atoms): 6,289 s on 16 vCPUs (Intel Xeon).", "r²SCAN+rVV10 relaxations of a gas in our DFT code, with other functionals' single points, 7 runs (1 to 7 atoms): 29 to 1,851 s each on 8 vCPUs (AMD EPYC).", "relaxations with the treatment undone, on the learned potential PET-MAD-S (1.6): 57 s on 32 vCPUs (Intel Xeon).", "r²SCAN+rVV10 relaxations of the surfaces that products leave behind, in our DFT code, with other functionals' single points, 2 runs (79 to 99 atoms): 1,375 to 5,601 s each on 32 vCPUs (Intel Xeon).", "basin hopping on the learned potentials PET-MAD-XS and PET-MAD-S (1.6), 2 runs (104 atoms): 2,970 to 3,093 s each on 16 vCPUs (AMD EPYC, Intel Xeon).", "random changes to structures, with no calculation, 2 runs: 6 to 9 s each on 4 vCPUs (AMD EPYC).", "relaxations with a learned potential, and not DFT, 4 runs (104 atoms): 2 to 36 s each on one shared H100.", "r²SCAN+rVV10 relaxations of a coverage's candidates in our DFT code, with other functionals' single points, 2 runs (104 atoms): 10,958 to 20,164 s each on 32 vCPUs (AMD EPYC, Intel Xeon)."]}